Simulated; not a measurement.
{"formula": "Cu(IO3)2", "space_group": "P2_1/m", "property": "orbital make-up of the electronic states", "method": {"name": "r²SCAN+rVV10, with Löwdin's projections of the states", "program": "our DFT code", "known_error": "In our tests on 61 crystals, our DFT code and VASP agreed within 0.05 eV on a centre and 1 point on a share nine times in ten, but another choice of orbitals often changes a share by 10 to 60% of itself, and typically moves a centre by 0.1 eV, or by 0.3 for an early metal's d and 0.7 for a metal's p."}, "notes": ["Our DFT code projects the states on free atoms' orbitals, made orthogonal by Löwdin's method, and our own script averages over energy, so counts and shares are approximate.", "A shell's centre is the mean energy of the middle 80% of its filled states, over all its element's atoms, and its marks are the means around their 10% and 90% points. Its count includes its share of the bonds, so a formally empty shell has one too.", "What a shell has below the lowest energy that is counted, as in the 2s bands of N, O and F, is left out, so its count can be short.", "Energies are from the valence-band top, and states are counted down to −12 eV. A shell may have gaps between its marks, so its centre is a mean and needn't be a level. Weight in a distant band can pull a mark far out, and the centre too.", "The shares of the highest filled and the lowest empty state are means over any states that are degenerate with them. Those within 0.3 eV can differ, since a flatter band nearby can outweigh that state.", "The rest of the states lies in shells that aren't named, such as most elements' outer s, or in no orbital, as between the atoms. Most metals' empty p shells aren't projected on, so their neighbours' counts and shares take in part of that weight.", "These states are calculated without spin–orbit coupling, which would split I 5p.", "The remaining notes are on the crystal's structure and ground state.", "Without a U, the gap in r²SCAN+rVV10 of a compound with moments on an open d shell can be several times too narrow.", "r²SCAN+rVV10 can choose the wrong magnetic order, or give one to a crystal that really has none."], "caution": "The crystal's structure or ground state is in some doubt; see the notes after the results.", "values": {"filled_shells": {"Cu 3d": {"electrons_per_atom": 9.2, "centre_eV": -2.18, "lower_mark_eV": -4.7, "upper_mark_eV": -0.6}, "I 5p": {"electrons_per_atom": 2.2, "centre_eV": -5.98, "lower_mark_eV": -7.6, "upper_mark_eV": -2.5}, "O 2p": {"electrons_per_atom": 4.9, "centre_eV": -3.47, "lower_mark_eV": -6.9, "upper_mark_eV": -1.4}}, "shares_within_0.3_eV_of_the_valence_band_top_percent": {"Cu 3d": 65, "O 2p": 28, "I 5p": 2, "the rest": 5}, "shares_within_0.3_eV_of_the_conduction_band_bottom_percent": {"Cu 3d": 61, "O 2p": 26, "I 5p": 6, "the rest": 7}, "shares_of_the_highest_filled_state_percent": {"Cu 3d": 63, "O 2p": 33, "I 5p": 1, "the rest": 3}, "shares_of_the_lowest_empty_state_percent": {"Cu 3d": 57, "O 2p": 25, "I 5p": 11, "the rest": 7}, "other_spins_edge_below_the_valence_band_top_eV": 0.41, "other_spins_edge_above_the_conduction_band_bottom_eV": 1.59, "top_and_bottom_have_opposite_spins": false}, "structure": {"cell": {"a": 4.943, "b": 6.276, "c": 8.157, "beta": 91.91}, "sites": [["Cu", "2a", 0, 0, 0], ["I", "2e", 0.0271, 0.25, 0.6563], ["I", "2e", 0.4645, 0.25, 0.2639], ["O", "2e", 0.1378, 0.25, 0.8804], ["O", "2e", 0.6995, 0.25, 0.1023], ["O", "4f", 0.2393, 0.0309, 0.1913], ["O", "4f", 0.2478, 0.0349, 0.5956]], "relaxed_in": "r²SCAN+rVV10", "starting_structure": "a calculated one from the Materials Project"}, "ground_state": {"method": "r²SCAN+rVV10", "program": "our DFT code", "energy_above_hull_meV_per_atom": 0, "magnetic_order": "ferromagnetic", "kind_of_order_is_decided_in_this_method": false}, "notes_on_the_results": {"notes": ["The remaining notes are on the crystal's structure and ground state.", "The magnetic order is undecided, since the lowest states are too close to rank with confidence.", "The gap depends on the order: in r²SCAN+rVV10 and on the same k-points, another state, with opposed spins and no net moment, has a gap that is 0.11 eV wider."]}, "run_times": {"this_property": ["Our DFT code, r²SCAN+rVV10 single point with density of states (18 atoms, 60 k-points, 693-point k-mesh for the density of states, spin-polarised): 65 s on 16 vCPUs (AMD EPYC)."]}}